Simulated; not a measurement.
{"series": "The resistance of grain boundaries in Al (fcc): twist on (110)", "what_changes": "the twist angle. A member keeps its usual name, which may be another description of the same boundary.", "about": "These values are gathered from the members' own records, and the series may have further members that aren't given here. A pair of members is compared in the methods that have both. The methods disagree on it if two put it in opposite orders, each by more than any stated margin, and it's otherwise too close to tell if one is within that margin. Signs are counted likewise. A percentage is null where the mean size is within the margin. Agreement between methods doesn't show that they're right.", "quantities": [{"quantity": "the specific resistance at 300 K, in fΩ m²", "methods_and_checks": ["Landauer transmission from plane-wave DFT, in r²SCAN, PBEsol and LAK (the meta-GGA of Lebeda, Aschebrock and Kümmel), across one flat, ordered boundary that r²SCAN relaxed from potentials' proposals. The resistance leaves out the perfect crystals' ballistic one. This method missed its lab check. As a share of what measured polycrystals show for each boundary crossed, which is itself uncertain by up to twofold, the median resistance of clean coincidence boundaries was about 90% in Al, 20% in Cu and 20% in Ni. Against less certain measurements it was about 50% in Au and 80% in Mo. Aluminium's coherent twin resisted 9 times as much as in its one measurement, in each of two programs. Earlier studies by this method missed too, as real boundaries in bulk metals resisted more than the calculated ones."], "members": [{"member": "Σ9 (110) twist boundary, at 38.9°", "r²SCAN": 0.481, "PBEsol": 0.427, "LAK": 0.492}, {"member": "Σ11 (110) twist boundary, at 50.5°", "r²SCAN": 0.443, "PBEsol": 0.401, "LAK": 0.449}, {"member": "Σ3 (110) twist boundary, at 70.5°", "r²SCAN": 0.406, "PBEsol": 0.36, "LAK": 0.419}], "agreement": {"margin": 0.005, "all methods": {"on_each_member's_sign": {"agree": 3, "disagree": 0}, "on_each_pair's_order": {"agree": 3, "disagree": 0}}, "PBEsol against r²SCAN": {"on_each_member's_sign": {"agree": 3, "disagree": 0}, "on_each_pair's_order": {"agree": 3, "disagree": 0}, "mean_difference": -0.0473, "mean_absolute_difference_as_percent_of_the_mean_size": 10.7, "mean_absolute_difference_in_changes_between_members_as_percent_of_their_mean_size": 16.0}, "LAK against r²SCAN": {"on_each_member's_sign": {"agree": 3, "disagree": 0}, "on_each_pair's_order": {"agree": 3, "disagree": 0}, "mean_difference": 0.01, "mean_absolute_difference_as_percent_of_the_mean_size": 2.3, "mean_absolute_difference_in_changes_between_members_as_percent_of_their_mean_size": 9.3}}}]}